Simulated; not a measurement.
{"formula": "Ba4OSe3", "space_group": "Pmm2", "property": "dielectric response", "method": {"name": "r²SCAN perturbation theory for the field, and r²SCAN+rVV10 finite displacements for the vibrations, at 0 K", "program": "dft", "known_error": "In our tests against measurements, in r²SCAN, electronic permittivities of main-group and closed-shell compounds were typically 4% too high (65 crystals)."}, "notes": ["The indices and the reflectance, at normal incidence, hold well below the gap and above the vibrations, and the polarisability is by Clausius and Mossotti's relation. A single permittivity is a mean over directions, and the single index and the reflectance follow from the mean electronic permittivity. The principal indices are listed lowest first, and the birefringence is their spread.", "Tensors have x along a and y in the plane of a and b, and a Born tensor is that of the atom at its site's listed position, with a row for each direction of the field. An element's sites are numbered in the structure's order.", "The listed frequencies are harmonic, at Γ and transverse, with each degenerate set given once, and a negative one is imaginary. Stability away from Γ wasn't calculated.", "The remaining notes are on the crystal's structure and ground state.", "The gap in r²SCAN+rVV10 is typically 20 to 30% too narrow, by our tests."], "structure": {"cell": {"a": 4.442, "b": 9.029, "c": 6.563}, "sites": [["Ba", "1a", 0, 0, 0], ["Ba", "1b", 0, 0.5, 0.0693], ["Ba", "2h", 0.5, 0.2184, 0.5637], ["O", "1a", 0, 0, 0.6225], ["Se", "1b", 0, 0.5, 0.5705], ["Se", "2h", 0.5, 0.2449, 0.0714]], "relaxed_in": "r²SCAN+rVV10", "starting_structure": "a calculated one from the Open Quantum Materials Database"}, "values": {"static_permittivity": null, "electronic_permittivity": 4.62, "ionic_permittivity": null, "refractive_index": 2.15, "principal_refractive_indices": [2.146, 2.152, 2.152], "birefringence": 0.006, "reflectance_below_the_gap": 0.133, "electronic_polarisability_Å3_per_formula_unit": 34.4, "static_permittivity_tensor": null, "electronic_permittivity_tensor": [[4.61, 0, 0], [0, 4.63, 0], [0, 0, 4.63]], "born_charges_e": [{"site": "Ba1", "mean": 2.42, "tensor": [[2.42, 0, 0], [0, 2.59, 0], [0, 0, 2.25]]}, {"site": "Ba2", "mean": 2.5, "tensor": [[2.51, 0, 0], [0, 2.47, 0], [0, 0, 2.51]]}, {"site": "Ba3", "mean": 2.59, "tensor": [[2.52, 0, 0], [0, 2.58, -0.12], [0, -0.14, 2.67]]}, {"site": "O", "mean": -2.71, "tensor": [[-2.67, 0, 0], [0, -2.72, 0], [0, 0, -2.73]]}, {"site": "Se1", "mean": -2.46, "tensor": [[-2.39, 0, 0], [0, -2.43, 0], [0, 0, -2.55]]}, {"site": "Se2", "mean": -2.47, "tensor": [[-2.46, 0, 0], [0, -2.53, -0.13], [0, -0.1, -2.41]]}], "infrared_active_frequencies_cm-1": [-99, 44, 58, 58, 65, 78, 88, 96, 101, 101, 117, 123, 126, 129, 148, 149, 158, 196, 289], "permittivity_that_each_adds": null, "other_optical_frequencies_cm-1": [25, 129], "highest_polar_longitudinal_frequency_cm-1": 329}, "ground_state": {"method": "r²SCAN+rVV10", "program": "dft", "energy_above_hull_meV_per_atom": 119, "magnetic_order": "none"}, "notes_on_the_results": {"notes": ["The static permittivity is too unsure to count as a result. A vibration at Γ is imaginary, at 99i cm⁻¹, so in r²SCAN+rVV10 the crystal would distort, unless zero-point motion or heat holds it. The ions' response holds only at a minimum. Moving the atoms along the vibration at 99i cm⁻¹ would lower the space group to Pm. From the electrons and the real vibrations alone, the static permittivity would be 8.34 along a, 35.4 along b and 11.1 along c, with a mean of 18.3. That leaves out a polar vibration that came out imaginary or at zero, so a real crystal's value may be far higher for a field along that vibration's dipole.", "The lowest optical vibration's kinetic energy is 80% O and 19% Ba, and the highest one's 95% O.", "By site, the lowest vibration's kinetic energy is 80% O and 17% Ba3.", "The remaining notes are on the crystal's structure and ground state.", "The crystal's relaxation began in space group Pm with 8 atoms in the primitive cell, and ended within 0.03 Å of the higher symmetry of space group Pmm2."]}, "run_times": {"this_property": ["r²SCAN+rVV10 finite-difference Γ-point phonons with their ground state (8 atoms, 60 k-points): 18 min on 16 vCPUs (Intel Xeon).", "r²SCAN DFPT permittivity and Born charges with their ground state (8 atoms, 60 k-points, 240-point k-mesh for the field's response in a reduced basis, 576-point k-mesh for the sum of the electric susceptibility): 2.9 min on 16 vCPUs (Intel Xeon).", "Together these used 5.6 vCPU-hours."]}}